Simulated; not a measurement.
{"formula": "Cs4KBr5", "space_group": "I4/mmm", "property": "relaxed structure and formation energy", "method": {"name": "r²SCAN+rVV10", "program": "dft"}, "notes": ["A learned potential took the relaxation's first steps, and DFT finished it. No distortion of lower symmetry was looked for, except any that an order of spins or orbitals brings, so the crystal may be unstable against one.", "The hull is built from a list of measured and predicted phases of these elements, in the same method. Most of those were relaxed by a learned potential and then loosely by DFT, which in a few left the potential's cell as it was.", "A label such as Cs1 counts that element's sites, in the structure's order.", "The formation energy is relative to bcc Cs, bcc K and solid Br₂.", "The gap of a halide in r²SCAN+rVV10 is typically 25 to 35% too narrow, by our tests."], "values": {"formation_energy_eV_per_atom": -1.993, "energy_above_hull_meV_per_atom": 51, "cohesive_energy_eV_per_atom": 3.14, "band_gap_eV": 4.78, "gap_is_direct": true, "least_direct_gap_eV": 4.78, "density_g_per_cm3": 3.58, "volume_Å3_per_atom": 45.0, "magnetic_order": "none", "dimensions_of_bonding": 3, "is_polar": false, "nearest_neighbours_Å": {"K–Br": 3.33, "Cs–Br": 3.49}, "neighbours": {"Cs1": "6 Br (4 at 3.57, 1 at 3.61 and 1 at 3.67 Å) [CsBr₆ octahedron]", "Cs2": "6 Br (1 at 3.49, 4 at 3.57 and 1 at 3.61 Å) [CsBr₆ octahedron]", "K": "6 Br (2 at 3.33 and 4 at 3.56 Å) [KBr₆ octahedron]", "Br1": "2 Cs at 3.49 Å and 4 K at 3.56 Å", "Br2": "1 K at 3.33 Å and 5 Cs (4 at 3.57 and 1 at 3.67 Å)", "Br3": "6 Cs (4 at 3.57 and 2 at 3.61 Å)"}, "lowest_mixture_of_other_formulas": [{"formula": "CsBr", "space_group": "Pm-3m", "share_of_atoms": 0.8, "formation_energy_eV_per_atom": -2.06, "structure_is_from": "the Materials Project"}, {"formula": "KBr", "space_group": "Fm-3m", "share_of_atoms": 0.2, "formation_energy_eV_per_atom": -1.979, "structure_is_from": "the Materials Project"}], "energy_above_that_mixture_meV_per_atom": 51}, "structure": {"cell": {"a": 5.04, "c": 35.423}, "sites": [["Cs", "4e", 0, 0, 0.1976], ["Cs", "4e", 0, 0, 0.4014], ["K", "2a", 0, 0, 0], ["Br", "2b", 0, 0, 0.5], ["Br", "4e", 0, 0, 0.0939], ["Br", "4e", 0, 0, 0.2994]], "relaxed_in": "r²SCAN+rVV10", "before_relaxation": {"source": "a calculated one from the Alexandria database", "space_group": "I4/mmm", "cell": {"a": 5.152, "c": 36.168}, "sites": [["Cs", "4e", 0, 0, 0.1985], ["Cs", "4e", 0, 0, 0.4018], ["K", "2a", 0, 0, 0], ["Br", "2b", 0, 0, 0.5], ["Br", "4e", 0, 0, 0.0937], ["Br", "4e", 0, 0, 0.3006]]}}, "notes_on_the_results": {"notes": ["Another structure of this formula, one from Alexandria in space group I4/m, lies 5 meV per atom below the crystal, which counts as a tie, and has nearly the same volume.", "No moments survive from a start with parallel spins.", "The band gap is direct, at Γ."], "on_the_method": {"known_error": "On compounds with a large volume per atom in our tests, it missed measured formation enthalpies by 0.06 eV per atom and volumes by 1.7% on average. Its competing phases and elements may have used any of our builds. Put on one zero, their energies agreed within 0.13 meV per atom in nine of ten, but about one magnetic run in fifty ended in another state."}}, "run_times": {"relaxation_and_ground_state": ["The learned potential PET-MAD, first guess at the structure, which DFT may not use (10 atoms): 17 s on 4 vCPUs (AMD EPYC).", "r²SCAN+rVV10 single point (10 atoms, 25 k-points, spin-polarised): 18 s on 4 vCPUs (Intel Xeon).", "r²SCAN+rVV10 relaxation (10 atoms, 25 k-points, 5 steps): 19 s on 4 vCPUs (Intel Xeon).", "r²SCAN+rVV10 relaxation (10 atoms, 128 k-points, 2 steps): 8 s on 16 vCPUs (Intel Xeon).", "r²SCAN+rVV10 single point with band energies, 2 runs (10 atoms, 25 k-points): 10 s (bands at 8 k-points) and 17 s (bands at 29 k-points) on 4 vCPUs (Intel Xeon).", "Together these used 7.5 vCPU-minutes."]}}